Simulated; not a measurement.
{"material": "amorphous SiO₂/largely crystalline HfO₂ with an oxide layer of 50% Gd and 50% Zr", "family": "dipole layers between amorphous silica and largely crystalline hafnia", "design": {"dopant": "Gd", "codopant": "Zr", "share": 50}, "added_cations_1e14_per_cm2": {"Gd": 3.63, "Zr": 3.63}, "method": "Learned potentials made this structure. NEP89 quenched the two films, and PET-MAD relaxed them, and then, with every mass set to 25 u, melted the middle of the stack at 5000 K, held it at 3200 K for 4.5 ps, cooled it to 1400 K in 9 ps and then to 100 K, and relaxed it. r²SCAN in VASP at 420 eV (PAW, Γ point, dipole correction) then relaxed it for up to 12 steps, towards 0.12 eV/Å. Atoms tagged 0 stayed where the potentials put them, and those tagged 2 moved as one body. A threshold shift is the vacuum step of a blank, which is the same stack with a layer of HfO₂, less this stack's. The learned potential is poor for open 4f shells, so it melted Y in place of Gd, and only the DFT relaxation tells the two apart. There Gd is trivalent, with its 4f electrons held in the core, so their levels are left out of the gap. Our DFT code has no PAW file of Eu, Gd or Yb with 4f in the core, so VASP calculated these cells. The undoped ones are our DFT code's.", "check_against_measurements": "This method missed its check: for six elements, differences between mean shifts were 0.32 V off, where 0.25 was allowed and predicting no change gives 0.44. That supports a large change's direction, and not its size. The other quantities are unchecked. Measured with Gd alone, in other stacks: about −0.35 V from a cap of unknown dose, though +0.11 V without the gate's silicon overlayer (Caraveo-Frescas et al., Applied Physics Letters, 2012). No measured shift was compared for Zr.", "limits": "There is no silicon channel, gate metal or fixed charge, and the layer was put at the interface by hand. The potentials have no explicit long-range electrostatics. PET-MAD's energies favour large dipoles more than r²SCAN's do, so it probably exaggerates differences between layers. The slab's free faces can set its gap. The melt's height is fixed by an assumed volume for each oxide, which the added thickness mostly repeats.", "note": "This is one small glass. Its step scatters from glass to glass by 0.6 to 1.2 V, depending on the layer, so only the mean of many is a prediction. A state's shares are of its weight inside VASP's PAW spheres, and another division would give other shares.", "zero_of_the_shifts": "The blank only adds HfO₂ to HfO₂, which should shift nothing, yet its vacuum step lies 0.26 ± 0.05 V from that of the stack with no layer, for an unknown cause. So the zero of these shifts is unsure by about that much, and those from the blank were mostly more negative than the measured ones. This layer's mean shift is negative from the blank and positive from the stack with no layer, so the calculation doesn't show which way it moves a threshold.", "threshold_shift_of_all_cells_V": {"mean": -0.202, "standard_error": 0.063, "cells": 128, "mean_from_the_stack_with_no_layer": 0.063}, "r2SCAN": {"vacuum_step_hafnia_less_silica_eV": -1.34, "slab_gap_eV": 4.486, "highest_filled_state_shares": {"O": 0.95, "Si": 0.0, "Hf": 0.05, "Gd": 0.0, "Zr": 0.0}, "lowest_empty_state_shares": {"O": 0.15, "Si": 0.01, "Hf": 0.68, "Gd": 0.03, "Zr": 0.13}, "threshold_shift_V": -0.485, "largest_force_left_eV_per_angstrom": 0.194, "dopants": {"Gd": {"effective_coordination_number": 5.21, "oxygen_bond_angstrom": 2.261, "share_of_its_oxygens_on_Si": 0.68, "share_of_its_oxygens_on_Hf": 0.47}, "Zr": {"effective_coordination_number": 5.61, "oxygen_bond_angstrom": 2.109, "share_of_its_oxygens_on_Si": 0.27, "share_of_its_oxygens_on_Hf": 0.73}}, "Si_O_Si_bridges": 39, "oxygens_on_one_Si": 17, "O_O_bonds": 0}, "structure_from_the_learned_potentials": {"cell_angstrom": [10.5, 10.5, 29.0], "elements": "O Si O O O O O O Si Si O O O Si O O O Si O O Si O O O Si Si O Si Si Si Si O O O O O O Si Si O Si O Si O O O O O Si Si O O O Si O O O Si O O Si O Si O O Si Si O O O O O Hf O O O Hf O O O O O O O O O Hf O Hf O O O O O O O Hf O O O O O Hf O Hf O O O Hf O Hf Hf Hf O O O Hf O Hf Hf O O O Hf Hf O Hf O Hf O O Hf O O O Hf O Hf Hf Hf O Hf O O O Gd Zr O Zr O O Gd O Gd Zr O O O O O O O O O Gd Zr", "tags": "1100001100011111010100011011000110001000100101011100010010010101011010002121112222112222121221221112211112122222121211112112212221221111121221111111111111111111111111", "positions_angstrom": [[2.564, 6.378, 13.699], [0.792, 1.137, 9.314], [7.84, 9.416, 5.677], [8.157, 5.403, 7.467], [1.144, 0.239, 5.924], [3.814, 4.537, 5.665], [6.902, 9.554, 11.241], [6.809, 0.924, 9.634], [5.002, 1.686, 6.2], [2.759, 5.348, 6.627], [5.724, 2.92, 5.454], [5.046, 0.844, 12.153], [4.504, 9.859, 9.919], [5.8, 9.882, 12.561], [2.892, 2.198, 11.75], [7.452, 7.203, 10.762], [7.448, 3.324, 8.975], [1.293, 5.348, 13.51], [1.737, 1.59, 8.046], [4.587, 8.854, 12.609], [8.158, 5.497, 5.839], [0.932, 2.723, 5.726], [3.029, 6.828, 6.046], [8.689, 5.173, 9.869], [9.56, 2.22, 13.706], [9.995, 9.21, 8.73], [9.458, 8.787, 10.241], [1.325, 2.846, 11.68], [6.322, 9.556, 6.243], [4.019, 7.942, 6.661], [8.679, 4.283, 8.517], [5.708, 5.625, 9.826], [8.054, 1.772, 13.369], [1.177, 5.092, 6.526], [6.14, 9.698, 7.861], [0.122, 8.522, 5.681], [3.645, 5.816, 16.502], [4.744, 5.787, 8.523], [5.435, 4.437, 5.908], [9.903, 0.354, 8.779], [7.228, 5.626, 10.584], [5.652, 0.36, 5.583], [0.051, 3.935, 6.304], [7.153, 4.839, 11.952], [9.838, 3.474, 7.699], [5.148, 2.788, 10.334], [8.956, 8.503, 7.717], [1.464, 0.07, 10.28], [6.061, 3.05, 17.012], [6.188, 2.329, 9.129], [4.578, 7.365, 8.098], [5.369, 8.294, 5.83], [9.338, 4.465, 5.35], [8.258, 8.461, 11.312], [8.583, 6.984, 5.439], [2.973, 9.179, 6.571], [0.686, 2.543, 10.217], [1.333, 9.26, 6.528], [5.412, 1.902, 7.745], [0.342, 2.052, 12.731], [9.041, 8.372, 6.095], [6.554, 10.086, 13.962], [1.845, 1.586, 6.426], [1.413, 4.407, 12.133], [5.596, 4.886, 7.47], [4.582, 2.397, 11.826], [5.96, 10.076, 9.434], [3.397, 1.702, 6.017], [2.342, 9.62, 16.48], [3.217, 5.222, 8.21], [0.969, 8.95, 8.084], [6.674, 5.241, 5.21], [6.596, 7.63, 23.364], [1.449, 9.564, 19.632], [0.052, 5.892, 23.738], [4.242, 9.347, 20.103], [5.363, 0.641, 19.594], [3.892, 4.079, 18.559], [2.494, 9.388, 23.785], [5.299, 9.379, 23.734], [2.813, 4.132, 21.961], [0.093, 4.143, 21.774], [6.729, 9.514, 19.57], [9.967, 0.082, 17.812], [2.495, 5.882, 23.779], [8.068, 0.633, 21.973], [6.594, 0.631, 23.361], [7.74, 9.384, 23.79], [5.497, 4.189, 19.66], [0.099, 0.634, 21.777], [7.071, 2.542, 15.843], [0.044, 2.395, 23.728], [2.818, 0.633, 21.97], [9.373, 9.416, 20.082], [5.349, 7.624, 21.776], [8.071, 7.637, 21.98], [0.284, 7.598, 19.649], [1.459, 2.206, 19.477], [1.466, 1.726, 16.64], [5.342, 4.129, 21.768], [2.488, 2.387, 23.78], [6.831, 7.62, 17.774], [7.665, 0.535, 15.256], [6.771, 5.878, 19.696], [8.183, 9.331, 18.093], [0.101, 7.649, 21.785], [10.424, 6.157, 13.651], [8.065, 4.139, 21.968], [3.933, 5.882, 22.251], [7.736, 2.384, 23.779], [9.183, 5.887, 22.264], [1.345, 4.136, 23.357], [0.183, 4.11, 19.581], [5.348, 0.626, 21.773], [9.477, 2.372, 20.138], [5.298, 5.875, 23.73], [5.689, 7.659, 19.668], [4.604, 8.242, 15.41], [2.942, 9.176, 18.343], [2.862, 5.844, 18.458], [5.294, 2.382, 23.726], [9.843, 1.278, 15.068], [9.417, 7.626, 18.153], [1.351, 7.637, 23.368], [1.345, 0.636, 23.362], [9.414, 4.242, 17.935], [3.934, 9.383, 22.256], [7.74, 5.88, 23.788], [9.178, 2.388, 22.254], [8.386, 6.343, 15.941], [0.05, 9.395, 23.748], [3.929, 2.383, 22.25], [6.379, 4.621, 17.531], [1.408, 5.778, 19.925], [3.859, 0.588, 18.25], [5.415, 6.778, 16.321], [4.302, 7.586, 18.185], [6.591, 4.132, 23.356], [0.1, 0.67, 19.709], [9.187, 9.388, 22.268], [2.819, 7.635, 21.972], [0.456, 10.287, 16.058], [7.01, 0.106, 17.093], [4.241, 5.952, 20.119], [8.892, 9.419, 15.761], [0.15, 3.488, 16.19], [2.848, 2.394, 17.984], [2.188, 9.832, 13.577], [8.23, 5.907, 18.076], [4.529, 2.882, 16.412], [1.522, 4.247, 17.835], [3.831, 4.38, 14.822], [0.633, 8.348, 15.219], [3.035, 10.162, 11.577], [9.368, 7.547, 14.641], [9.394, 3.708, 14.316], [1.698, 7.527, 18.162], [8.711, 8.349, 12.847], [9.425, 5.856, 20.028], [4.397, 2.336, 20.236], [5.75, 5.426, 14.876], [4.942, 3.329, 13.077], [1.587, 4.263, 14.724], [6.199, 2.375, 18.537], [7.138, 4.008, 13.845], [2.762, 8.34, 14.598]]}, "structure_after_r2SCAN": {"cell_angstrom": [10.5, 10.5, 29.0], "elements": "O Si O O O O O O Si Si O O O Si O O O Si O O Si O O O Si Si O Si Si Si Si O O O O O O Si Si O Si O Si O O O O O Si Si O O O Si O O O Si O O Si O Si O O Si Si O O O O O Hf O O O Hf O O O O O O O O O Hf O Hf O O O O O O O Hf O O O O O Hf O Hf O O O Hf O Hf Hf Hf O O O Hf O Hf Hf O O O Hf Hf O Hf O Hf O O Hf O O O Hf O Hf Hf Hf O Hf O O O Gd Zr O Zr O O Gd O Gd Zr O O O O O O O O O Gd Zr", "tags": "1100001100011111010100011011000110001000100101011100010010010101011010002121112222112222121221221112211112122222121211112112212221221111121221111111111111111111111111", "positions_angstrom": [[2.862, 6.392, 13.38], [0.775, 1.144, 9.28], [7.84, 9.416, 5.677], [8.157, 5.403, 7.467], [1.144, 0.239, 5.924], [3.814, 4.537, 5.665], [6.864, 9.475, 11.169], [6.84, 0.878, 9.615], [5.002, 1.686, 6.2], [2.759, 5.348, 6.627], [5.724, 2.92, 5.454], [5.122, 0.783, 12.097], [4.499, 9.844, 9.936], [5.834, 9.838, 12.515], [3.063, 2.162, 11.575], [7.451, 7.252, 10.473], [7.448, 3.324, 8.975], [1.591, 5.366, 13.197], [1.737, 1.59, 8.046], [4.54, 8.872, 12.666], [8.158, 5.497, 5.839], [0.932, 2.723, 5.726], [3.029, 6.828, 6.046], [8.729, 5.166, 9.855], [9.842, 2.02, 13.432], [9.995, 9.21, 8.73], [9.502, 8.793, 10.235], [1.528, 2.848, 11.486], [6.322, 9.556, 6.243], [4.019, 7.942, 6.661], [8.679, 4.283, 8.517], [5.69, 5.601, 9.823], [8.379, 1.508, 13.042], [1.177, 5.092, 6.526], [6.14, 9.698, 7.861], [0.122, 8.522, 5.681], [3.999, 5.654, 16.225], [4.744, 5.787, 8.523], [5.435, 4.437, 5.908], [9.903, 0.354, 8.779], [7.238, 5.663, 10.49], [5.652, 0.36, 5.583], [0.051, 3.935, 6.304], [7.22, 4.98, 11.9], [9.838, 3.474, 7.699], [5.218, 2.77, 10.245], [8.956, 8.503, 7.717], [1.423, 0.078, 10.261], [6.485, 2.822, 16.679], [6.242, 2.281, 9.08], [4.578, 7.365, 8.098], [5.369, 8.294, 5.83], [9.338, 4.465, 5.35], [8.261, 8.404, 11.215], [8.583, 6.984, 5.439], [2.973, 9.179, 6.571], [0.72, 2.582, 10.107], [1.333, 9.26, 6.528], [5.412, 1.902, 7.745], [0.713, 1.943, 12.573], [9.041, 8.372, 6.095], [6.684, 10.0, 13.847], [1.845, 1.586, 6.426], [1.723, 4.406, 11.848], [5.596, 4.886, 7.47], [4.731, 2.332, 11.713], [5.966, 10.031, 9.446], [3.397, 1.702, 6.017], [2.751, 9.342, 16.206], [3.217, 5.222, 8.21], [0.969, 8.95, 8.084], [6.674, 5.241, 5.21], [7.112, 7.346, 22.958], [1.931, 9.308, 19.282], [0.568, 5.607, 23.331], [4.75, 9.094, 19.724], [5.876, 0.374, 19.179], [4.325, 3.791, 18.202], [3.01, 9.103, 23.378], [5.815, 9.095, 23.327], [3.329, 3.848, 21.554], [0.609, 3.859, 21.368], [7.232, 9.239, 19.21], [10.468, -0.155, 17.416], [3.011, 5.597, 23.372], [8.585, 0.349, 21.567], [7.111, 0.346, 22.954], [8.257, 9.1, 23.384], [5.937, 3.934, 19.289], [0.616, 0.35, 21.371], [7.504, 2.305, 15.536], [0.561, 2.11, 23.322], [3.334, 0.348, 21.563], [9.862, 9.127, 19.676], [5.866, 7.34, 21.369], [8.587, 7.353, 21.573], [0.738, 7.326, 19.261], [1.919, 1.904, 19.046], [1.99, 1.523, 16.142], [5.858, 3.845, 21.361], [3.005, 2.102, 23.373], [7.302, 7.382, 17.409], [8.037, 0.323, 14.998], [7.232, 5.623, 19.327], [8.714, 9.094, 17.728], [0.617, 7.364, 21.378], [10.685, 6.116, 13.172], [8.581, 3.854, 21.561], [4.449, 5.597, 21.844], [8.252, 2.099, 23.373], [9.699, 5.603, 21.857], [1.861, 3.852, 22.951], [0.642, 3.822, 19.199], [5.864, 0.342, 21.366], [9.972, 2.09, 19.752], [5.814, 5.591, 23.323], [6.199, 7.429, 19.307], [4.995, 8.06, 15.194], [3.416, 8.904, 18.03], [3.29, 5.549, 18.159], [5.81, 2.098, 23.32], [10.143, 1.097, 14.798], [9.882, 7.352, 17.755], [1.867, 7.353, 22.961], [1.862, 0.352, 22.956], [9.829, 3.967, 17.609], [4.45, 9.098, 21.85], [8.257, 5.596, 23.382], [9.694, 2.103, 21.848], [8.778, 6.007, 15.582], [0.567, 9.111, 23.342], [4.445, 2.099, 21.843], [6.78, 4.394, 17.172], [1.842, 5.492, 19.58], [4.348, 0.305, 17.863], [5.792, 6.583, 16.076], [4.778, 7.325, 17.886], [7.107, 3.847, 22.949], [0.588, 0.385, 19.294], [9.703, 9.103, 21.862], [3.335, 7.351, 21.566], [0.976, 10.055, 15.514], [7.464, -0.091, 16.856], [4.716, 5.654, 19.75], [9.253, 9.201, 15.432], [0.519, 3.232, 15.847], [3.318, 2.098, 17.571], [2.221, 9.943, 13.708], [8.668, 5.647, 17.741], [4.964, 2.636, 16.064], [1.958, 3.982, 17.487], [4.094, 4.197, 14.606], [1.004, 8.064, 14.929], [2.985, 10.246, 11.584], [9.673, 7.348, 14.385], [9.696, 3.526, 13.995], [2.19, 7.258, 17.865], [8.702, 8.183, 12.729], [9.889, 5.598, 19.647], [4.898, 2.044, 19.845], [6.036, 5.277, 14.623], [5.212, 3.228, 12.922], [1.838, 4.308, 14.433], [6.661, 2.144, 18.178], [7.468, 3.913, 13.662], [3.192, 8.237, 14.346]]}, "run_times": ["melt and quench of 2 cells with the learned potential PET-MAD, 64 runs (166 atoms): 2,068 to 4,930 s each on 4 vCPUs (AMD EPYC, Intel Xeon).", "r²SCAN relaxation in VASP, 128 runs (166 atoms): 1,004 to 11,550 s each on 16 vCPUs (AMD EPYC, Intel Xeon).", "HSE06 single point in VASP, 4 runs (166 atoms): 1,607 to 2,056 s each on 16 vCPUs (AMD EPYC, Intel Xeon)."]}